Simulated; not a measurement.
{"material": "amorphous Ta₀.₉Al₀.₁O₂.₄ on monolayer WSe₂", "family": "amorphous insulators on monolayer channels", "design": {"channel": "WSe2", "host": "Ta", "guest": "Al", "share": 0.1, "nitrogen": 0}, "what": "one periodic stack of amorphous Ta₀.₉Al₀.₁O₂.₄ and monolayer WSe₂, with two interfaces", "formula": "Al3Ta31W12H8O86Se24", "method": "A stack is periodic, with one perfect trigonal prismatic sheet of 12 formula units between the two faces of a film of the insulator. The film was melted and quenched alone by the learned potential PET-MAD, with every mass set to 25 u, and four hydrogens on each face, which extra anions balance (two H₂O in an oxide). Restraints kept it within 21 Å, the anions apart, and each hydrogen on an anion near its face. That potential, with D3's dispersion, laid the sheet on the film and set the stack's height. Then r²SCAN+rVV10 relaxed its atoms for up to about eight steps at Γ, and r²SCAN at one other k-point lined up the sheet and the film's middle by the potentials at their atoms. The insulator's edges are medians over 6 cells of the glass alone, which PET-MAD quenched and r²SCAN relaxed. They are from PBE0 with 1/ε∞ of exact exchange, in one snapshot of PET-MAD's zero-point and 300 K vibrations. The sheet is cut from the 2H crystal, as r²SCAN+rVV10 relaxes that. Its edges are the free sheet's in HSE06, each moved as spin–orbit coupling moves r²SCAN's. The code is our DFT code, but for the crystal, the spin–orbit shifts and the glass's ε∞, which are VASP's.", "check_against_measurements": {"summary": "This method failed its check, against 20 barriers for holes by photoemission on MoS₂ and WS₂ of one or more layers. A change of insulator was 1.31 eV off (root mean square), where 0.5 was allowed and predicting no change gives 1.28. The values were 1.0 eV off, and the worst, one each of TiO₂ and ZnO, 2.5 eV. Three changes of channel on silica were 0.95 eV off, against 0.57. Six conduction edges by internal photoemission were from 0.4 eV too low to 1.4 eV too high. These figures are from before hydrogen was tethered to the anions in the melt. The channel's gap, which the barrier for electrons subtracts, is unchecked, as are the density, the permittivity and the bonds.", "properties": {}}, "caveats": ["The barriers rest on the dipoles of the film's faces, which the potential and the assumed amount of hydrogen set, and the standard errors leave that out. The potential feels no long-range field, and nothing keeps a film unpolarised. So a stack's barriers are for the film's middle, between faces whose own can differ by 2 eV. An insulator that is grown on a sheet may meet it quite differently, and its screening of the sheet's gap isn't included.", "A stack has a gap if r²SCAN gives it over 0.3 eV at its one k-point. The others are averaged in, and the mean is unsound if they are the majority.", "By our own rule, a cell is partly crystallised if its cations' strongest Bragg peak is over half a perfect crystal's. Glassy ones have 0.15 to 0.4 of it, and some lie between.", "The hybrid's gaps of these glasses can miss those of real films by about 2 eV either way. Silica's is 9.9 eV against a measured 8.9 (Afanas'ev and Stesmans, 2000).", "The quick quench leaves defects in some films, such as molecules of water, or silicon with under four anions."], "this_stack": {"electron_barrier_ev": -0.713, "hole_barrier_ev": 4.697, "r2scan_gap_at_one_k_point_ev": 0.828}, "mean_of_all_stacks": {"electron_barrier_ev": 0.254, "hole_barrier_ev": 3.731, "percent_with_a_gap": 100.0}, "partly_crystallised": false, "strongest_bragg_peak_of_the_cations": 0.204, "closest_pair_across_without_hydrogen": {"atoms": "Se–O", "angstrom": 2.85}, "hydrogens_on_no_anion": 0, "oxygens_with_two_or_more_hydrogens": 2, "quench_ps": 13.8, "structure_from_learned_potential": {"lattice_angstrom": [[11.424, 0.0, 0.0], [-5.712, 9.894, 0.0], [0.0, 0.0, 24.904]], "sites_fractional": [["W", 0.1571, 0.6665, 0.0722], ["Se", 0.8242, 0.3329, 0.0045], ["Se", 0.8239, 0.3315, 0.1378], ["W", 0.3234, 0.999, 0.0715], ["Se", 0.9907, 0.6658, 0.0051], ["Se", 0.9901, 0.666, 0.1388], ["W", 0.158, 0.1663, 0.0714], ["Se", 0.823, 0.8319, 0.0051], ["Se", 0.825, 0.8338, 0.1386], ["W", 0.3235, 0.5001, 0.0729], ["Se", 0.9911, 0.1661, 0.0045], ["Se", 0.9922, 0.1669, 0.1376], ["W", 0.4899, 0.8339, 0.0731], ["Se", 0.1585, 0.5006, 0.0052], ["Se", 0.1559, 0.4991, 0.139], ["W", 0.4913, 0.3326, 0.072], ["Se", 0.1573, 0.9996, 0.0047], ["Se", 0.1576, 0.9999, 0.1384], ["W", 0.6575, 0.6662, 0.0724], ["Se", 0.3254, 0.3348, 0.0054], ["Se", 0.3243, 0.3323, 0.1387], ["W", 0.8246, 0.9999, 0.0716], ["Se", 0.4895, 0.6676, 0.0074], ["Se", 0.4912, 0.6668, 0.1396], ["W", 0.657, 0.1655, 0.0711], ["Se", 0.3241, 0.8325, 0.0051], ["Se", 0.3227, 0.8335, 0.1394], ["W", 0.8242, 0.4991, 0.072], ["Se", 0.4903, 0.1662, 0.0044], ["Se", 0.4906, 0.1649, 0.1377], ["W", 0.9911, 0.833, 0.0717], ["Se", 0.6578, 0.4996, 0.0057], ["Se", 0.6575, 0.4991, 0.1388], ["W", 0.9911, 0.3329, 0.0713], ["Se", 0.6562, 0.9979, 0.0052], ["Se", 0.6591, 0.0014, 0.1388], ["O", 0.4395, 0.6074, 0.762], ["O", 0.4932, 0.2733, 0.6488], ["O", 0.503, 0.8491, 0.6996], ["Ta", 0.3627, 0.5096, 0.3303], ["O", 0.178, 0.7015, 0.4105], ["O", 0.3959, 0.67, 0.6023], ["O", 0.2355, 0.2396, 0.6106], ["O", 0.647, 0.7514, 0.6571], ["Ta", 0.857, 0.0061, 0.4226], ["Ta", 0.4472, 0.6647, 0.6701], ["O", 0.8678, 0.1453, 0.7705], ["O", 0.2737, 0.9489, 0.4787], ["O", 0.0098, 0.3535, 0.693], ["O", 0.5103, 0.6883, 0.4953], ["O", 0.3337, 0.7842, 0.7941], ["O", 0.281, 0.0961, 0.297], ["O", 0.931, 0.9523, 0.4771], ["Ta", 0.5351, 0.6476, 0.851], ["O", 0.7418, 0.6865, 0.47], ["O", 0.8597, 0.6345, 0.5621], ["Ta", 0.4656, 0.0013, 0.508], ["O", 0.4385, 0.4948, 0.6764], ["Ta", 0.3508, 0.1497, 0.7767], ["O", 0.738, 0.3872, 0.6139], ["O", 0.8637, 0.7256, 0.8752], ["O", 0.3478, 0.6007, 0.858], ["Ta", 0.8711, 0.3375, 0.4467], ["O", 0.6942, 0.8496, 0.418], ["Ta", 0.2609, 0.5799, 0.7887], ["O", 0.3849, 0.1267, 0.8427], ["O", 0.7076, 0.232, 0.406], ["O", 0.5222, 0.8769, 0.3309], ["O", 0.2375, 0.6022, 0.4832], ["O", 0.3305, 0.3113, 0.7699], ["O", 0.2966, 0.4538, 0.5386], ["O", 0.3753, 0.3626, 0.3077], ["Ta", 0.6006, 0.3419, 0.4279], ["O", 0.1395, 0.7874, 0.5646], ["Al", 0.3626, 0.6362, 0.5324], ["O", 0.5892, 0.6176, 0.9126], ["O", 0.6357, 0.0434, 0.5306], ["Ta", 0.6731, 0.3561, 0.684], ["O", 0.5613, 0.6482, 0.3527], ["Ta", 0.7757, 0.0257, 0.8313], ["O", 0.131, 0.8952, 0.8743], ["O", 0.9727, 0.028, 0.3613], ["Ta", 0.0781, 0.8288, 0.6243], ["O", 0.8501, 0.3095, 0.5298], ["O", 0.021, 0.7704, 0.4677], ["O", 0.5067, 0.9723, 0.4327], ["O", 0.8713, 0.502, 0.7077], ["O", 0.6757, 0.531, 0.7053], ["O", 0.0572, 0.3597, 0.4518], ["O", 0.3944, 0.0357, 0.7329], ["Ta", 0.8604, 0.1869, 0.6986], ["O", 0.8793, 0.0249, 0.6794], ["O", 0.0888, 0.5683, 0.772], ["Ta", 0.464, 0.9277, 0.7569], ["O", 0.7806, 0.0691, 0.355], ["O", 0.7166, 0.864, 0.2696], ["O", 0.5132, 0.1143, 0.3284], ["O", 0.4003, 0.2263, 0.394], ["O", 0.317, 0.186, 0.5315], ["Ta", 0.1119, 0.9819, 0.3252], ["O", 0.648, 0.8318, 0.8413], ["Ta", 0.0664, 0.5485, 0.696], ["Ta", 0.1987, 0.2722, 0.5375], ["O", 0.8764, 0.1587, 0.249], ["O", 0.901, 0.7723, 0.6673], ["O", 0.7634, 0.4267, 0.4688], ["Ta", 0.8922, 0.4845, 0.5631], ["Ta", 0.3468, 0.1567, 0.6072], ["Ta", 0.4969, 0.4607, 0.7445], ["O", 0.9662, 0.4625, 0.3923], ["O", 0.5596, 0.3056, 0.2479], ["O", 0.8066, 0.3543, 0.262], ["Al", 0.8508, 0.646, 0.7176], ["O", 0.1871, 0.2079, 0.4626], ["Ta", 0.8189, 0.8779, 0.6346], ["Ta", 0.8976, 0.7791, 0.5091], ["O", 0.5977, 0.5477, 0.8078], ["O", 0.2591, 0.5995, 0.7012], ["O", 0.1654, 0.0026, 0.3986], ["Ta", 0.015, 0.8904, 0.819], ["O", 0.8076, 0.1689, 0.622], ["O", 0.8382, 0.1369, 0.4622], ["O", 0.0179, 0.5206, 0.6158], ["O", 0.5414, 0.4664, 0.4442], ["O", 0.7743, 0.9405, 0.5728], ["O", 0.9231, 0.9803, 0.8341], ["O", 0.0093, 0.9976, 0.2665], ["O", 0.1553, 0.0178, 0.7754], ["Ta", 0.8216, 0.126, 0.5523], ["O", 0.1804, 0.4648, 0.3389], ["O", 0.0126, 0.1939, 0.5502], ["Ta", 0.5942, 0.038, 0.3682], ["O", 0.426, 0.0623, 0.5743], ["Ta", 0.5711, 0.6474, 0.4351], ["O", 0.3628, 0.813, 0.5237], ["O", 0.4169, 0.6317, 0.2739], ["Ta", 0.1766, 0.7392, 0.4859], ["O", 0.2121, 0.0007, 0.6447], ["O", 0.4941, 0.1818, 0.4737], ["Al", 0.5652, 0.7657, 0.3024], ["Ta", 0.465, 0.2529, 0.3123], ["Ta", 0.1601, 0.519, 0.4119], ["O", 0.9651, 0.8888, 0.5811], ["O", 0.1042, 0.7303, 0.6803], ["O", 0.072, 0.8028, 0.3202], ["O", 0.3586, 0.5471, 0.4083], ["O", 0.6119, 0.0225, 0.7997], ["O", 0.8006, 0.1159, 0.8901], ["O", 0.7132, 0.2217, 0.7076], ["O", 0.166, 0.3922, 0.7933], ["Ta", 0.8649, 0.0282, 0.29], ["O", 0.9196, 0.7384, 0.7752], ["O", 0.0136, 0.5608, 0.5038], ["Ta", 0.2885, 0.1192, 0.4508], ["O", 0.5374, 0.3066, 0.7485], ["O", 0.6236, 0.3831, 0.3535], ["H", 0.8436, 0.3986, 0.2958], ["H", 0.6557, 0.325, 0.2475], ["H", 0.8362, 0.2879, 0.257], ["H", 0.0964, 0.7578, 0.3478], ["H", 0.226, 0.9655, 0.8737], ["H", 0.2056, 0.3338, 0.7903], ["H", 0.795, 0.6476, 0.856], ["H", 0.8166, 0.738, 0.9052]]}, "structure_after_r2scan": {"lattice_angstrom": [[11.424, 0.0, 0.0], [-5.712, 9.894, 0.0], [0.0, 0.0, 24.904]], "sites_fractional": [["W", 0.1466, 0.647, 0.0749], ["Se", 0.813, 0.3137, 0.007], ["Se", 0.8126, 0.3131, 0.1412], ["W", 0.3128, 0.98, 0.0744], ["Se", 0.9805, 0.6465, 0.0074], ["Se", 0.9795, 0.6473, 0.1416], ["W", 0.1471, 0.1471, 0.0742], ["Se", 0.8127, 0.8134, 0.007], ["Se", 0.8134, 0.8139, 0.1408], ["W", 0.3122, 0.4801, 0.0754], ["Se", 0.9805, 0.1476, 0.0069], ["Se", 0.9806, 0.1467, 0.1406], ["W", 0.4794, 0.8148, 0.0755], ["Se", 0.1467, 0.4805, 0.0077], ["Se", 0.145, 0.4795, 0.1422], ["W", 0.4802, 0.314, 0.0746], ["Se", 0.147, 0.9808, 0.0071], ["Se", 0.1463, 0.9801, 0.1414], ["W", 0.6459, 0.6469, 0.074], ["Se", 0.3139, 0.3152, 0.0076], ["Se", 0.3133, 0.313, 0.142], ["W", 0.8132, 0.9808, 0.0739], ["Se", 0.477, 0.6481, 0.0091], ["Se", 0.4806, 0.6474, 0.1419], ["W", 0.6464, 0.1469, 0.0742], ["Se", 0.3132, 0.8133, 0.0077], ["Se", 0.3123, 0.8141, 0.1423], ["W", 0.8132, 0.4803, 0.0745], ["Se", 0.4796, 0.1471, 0.0073], ["Se", 0.4795, 0.1463, 0.1412], ["W", 0.9803, 0.8138, 0.0741], ["Se", 0.6468, 0.4799, 0.0074], ["Se", 0.647, 0.4819, 0.1412], ["W", 0.9795, 0.3135, 0.0743], ["Se", 0.645, 0.9794, 0.0074], ["Se", 0.6479, 0.9818, 0.1418], ["O", 0.4326, 0.6107, 0.7613], ["O", 0.4874, 0.2585, 0.646], ["O", 0.4933, 0.8471, 0.6977], ["Ta", 0.3771, 0.5229, 0.3295], ["O", 0.1874, 0.7046, 0.4093], ["O", 0.3855, 0.6648, 0.6007], ["O", 0.2554, 0.2556, 0.607], ["O", 0.6366, 0.7503, 0.6533], ["Ta", 0.8715, 0.0194, 0.4207], ["Ta", 0.4379, 0.6633, 0.6688], ["O", 0.8611, 0.1454, 0.77], ["O", 0.28, 0.9466, 0.473], ["O", 0.0031, 0.3518, 0.6929], ["O", 0.5168, 0.6985, 0.494], ["O", 0.3266, 0.7863, 0.7917], ["O", 0.3008, 0.1122, 0.2952], ["O", 0.9508, 0.9665, 0.4744], ["Ta", 0.5293, 0.6482, 0.8524], ["O", 0.7485, 0.6973, 0.475], ["O", 0.8865, 0.6555, 0.5655], ["Ta", 0.4679, 0.005, 0.5075], ["O", 0.4307, 0.4943, 0.6773], ["Ta", 0.3427, 0.1454, 0.7743], ["O", 0.7342, 0.3962, 0.6104], ["O", 0.8654, 0.733, 0.8766], ["O", 0.3394, 0.5985, 0.8578], ["Ta", 0.8813, 0.35, 0.449], ["O", 0.7119, 0.8592, 0.4181], ["Ta", 0.2575, 0.5828, 0.7896], ["O", 0.3832, 0.112, 0.8374], ["O", 0.7141, 0.2437, 0.4098], ["O", 0.5341, 0.8856, 0.3337], ["O", 0.2347, 0.5994, 0.4844], ["O", 0.3316, 0.3136, 0.7741], ["O", 0.3109, 0.4563, 0.5339], ["O", 0.3947, 0.3766, 0.3109], ["Ta", 0.6054, 0.347, 0.4305], ["O", 0.1492, 0.7936, 0.5623], ["Al", 0.3664, 0.6362, 0.5303], ["O", 0.5768, 0.6021, 0.9111], ["O", 0.6407, 0.0554, 0.53], ["Ta", 0.663, 0.354, 0.6808], ["O", 0.5748, 0.6618, 0.3529], ["Ta", 0.7694, 0.0254, 0.8321], ["O", 0.1287, 0.8951, 0.8712], ["O", 0.9866, 0.0453, 0.3589], ["Ta", 0.0649, 0.8155, 0.6202], ["O", 0.8616, 0.314, 0.5309], ["O", 0.0255, 0.7733, 0.4663], ["O", 0.5167, 0.989, 0.4322], ["O", 0.8636, 0.4991, 0.7065], ["O", 0.6687, 0.5292, 0.703], ["O", 0.0637, 0.3621, 0.45], ["O", 0.3881, 0.0373, 0.7276], ["Ta", 0.8528, 0.1851, 0.6987], ["O", 0.8643, 0.0175, 0.6797], ["O", 0.0819, 0.5673, 0.7719], ["Ta", 0.4565, 0.9294, 0.7543], ["O", 0.7932, 0.084, 0.3568], ["O", 0.7326, 0.8858, 0.271], ["O", 0.5377, 0.1301, 0.3243], ["O", 0.4179, 0.2224, 0.3935], ["O", 0.2693, 0.1362, 0.5314], ["Ta", 0.127, 0.0014, 0.3193], ["O", 0.6436, 0.8339, 0.847], ["Ta", 0.0588, 0.545, 0.697], ["Ta", 0.204, 0.2743, 0.534], ["O", 0.8865, 0.1889, 0.2544], ["O", 0.8889, 0.767, 0.6646], ["O", 0.7639, 0.4294, 0.4753], ["Ta", 0.8915, 0.4864, 0.5622], ["Ta", 0.3323, 0.1403, 0.6066], ["Ta", 0.4934, 0.4622, 0.745], ["O", 0.9728, 0.4706, 0.393], ["O", 0.589, 0.3284, 0.2501], ["O", 0.8338, 0.3968, 0.2675], ["Al", 0.8446, 0.644, 0.7162], ["O", 0.2163, 0.2334, 0.4576], ["Ta", 0.8113, 0.8751, 0.6334], ["Ta", 0.9103, 0.795, 0.5086], ["O", 0.5974, 0.558, 0.8053], ["O", 0.251, 0.6007, 0.6991], ["O", 0.1726, 0.0117, 0.3941], ["Ta", 0.0079, 0.8892, 0.8185], ["O", 0.8121, 0.17, 0.6203], ["O", 0.8452, 0.1432, 0.4623], ["O", 0.016, 0.5188, 0.6143], ["O", 0.551, 0.4775, 0.4439], ["O", 0.7753, 0.9414, 0.5695], ["O", 0.9189, 0.983, 0.8324], ["O", 0.0309, 0.034, 0.2639], ["O", 0.1488, 0.0191, 0.7742], ["Ta", 0.8258, 0.1272, 0.5508], ["O", 0.1914, 0.4707, 0.3385], ["O", 0.0199, 0.1981, 0.5484], ["Ta", 0.6068, 0.0499, 0.3679], ["O", 0.4194, 0.0538, 0.5742], ["Ta", 0.5813, 0.6582, 0.4348], ["O", 0.3691, 0.8151, 0.5206], ["O", 0.4322, 0.6454, 0.2738], ["Ta", 0.1809, 0.7411, 0.4843], ["O", 0.1936, 0.9911, 0.6441], ["O", 0.491, 0.1914, 0.4798], ["Al", 0.5806, 0.7803, 0.3016], ["Ta", 0.4857, 0.2679, 0.3108], ["Ta", 0.1678, 0.5227, 0.4103], ["O", 0.9663, 0.8979, 0.5808], ["O", 0.0901, 0.7247, 0.6792], ["O", 0.0766, 0.8204, 0.3099], ["O", 0.3707, 0.5625, 0.4075], ["O", 0.607, 0.0188, 0.7961], ["O", 0.7945, 0.1201, 0.8889], ["O", 0.7059, 0.2205, 0.7042], ["O", 0.1634, 0.3941, 0.7879], ["Ta", 0.8805, 0.0528, 0.2891], ["O", 0.9121, 0.7408, 0.773], ["O", 0.011, 0.5589, 0.5005], ["Ta", 0.292, 0.1193, 0.4483], ["O", 0.5307, 0.3067, 0.7451], ["O", 0.636, 0.3944, 0.3567], ["H", 0.8558, 0.4226, 0.3047], ["H", 0.6907, 0.3585, 0.2522], ["H", 0.8587, 0.3273, 0.2603], ["H", 0.0992, 0.7682, 0.3341], ["H", 0.2241, 0.9644, 0.8726], ["H", 0.2049, 0.337, 0.7894], ["H", 0.7868, 0.6505, 0.8647], ["H", 0.8459, 0.7512, 0.9128]]}, "definitions": "The barrier for holes is the channel's valence edge less the insulator's, and that for electrons is the insulator's conduction edge less the channel's. By our own rule, the glass's valence edge passes over one filled level for every 20 anions, which in oxides usually puts it 0.2 to 0.7 eV under the highest, and with nitrogen can put it further. Its conduction edge passes over up to as many empty levels that are spread over fewer than ten atoms.", "run_times": ["r²SCAN and HSE06 on the channel in our DFT code, 2 runs (3 to 12 atoms): 24 to 45 s each on 16 vCPUs (AMD EPYC, Intel Xeon).", "melt, quench and vibrations of the glass with PET-MAD, 6 runs (102 atoms): 797 to 1,451 s each on 4 vCPUs (AMD EPYC, Intel Xeon).", "r²SCAN relaxation of the glass in our DFT code, 6 runs (102 atoms): 92 to 294 s each on 16 vCPUs (AMD EPYC).", "levels of the glass in our DFT code, once with HSE06 and twice with dielectric-dependent PBE0, 6 runs (102 atoms): 207 to 438 s each on 16 vCPUs (AMD EPYC, Intel Xeon).", "melt and quench of the film with PET-MAD, 16 runs (128 atoms): 969 to 3,145 s each on 4 vCPUs (AMD EPYC, Intel Xeon).", "relaxation of the sheet on the film with PET-MAD and D3, 16 runs (164 atoms): 273 to 1,157 s each on 4 vCPUs (AMD EPYC, Intel Xeon).", "r²SCAN+rVV10 relaxation of the stack in our DFT code, 16 runs (164 atoms): 77 to 345 s each on 16 vCPUs (AMD EPYC, Intel Xeon)."]}